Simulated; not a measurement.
{"formula": "Na2SnGe2O6(OH)2", "space_group": "P-1", "property": "Mössbauer parameters", "of": {"nucleus": "119Sn"}, "method": {"name": "r²SCAN", "program": "dft", "known_error": "In our tests its isomer shifts missed 27 measured ones by 0.12 mm/s on average, and its splittings were typically a quarter off, and too large for tin(II)."}, "notes": ["The parameters are for atoms at rest. Velocities are for the γ ray of 23.87 keV. The splitting has the sign of eQVzz, for the excited level's tabulated quadrupole moment Q of −132 mb (Stone, IAEA, INDC(NDS)-0833, 2021). A site's number counts its element's sites in the structure's order.", "The isomer shift is against CaSnO₃ or SnO₂, from the density at the nucleus by a straight line that is fitted to the measured shifts of 27 sites. How well it ranks similar crystals hasn't been tested.", "Spin–orbit coupling is left out, which can move the gradients at and beside Sn. In our tests it moved some heavy elements' by next to nothing, and Bi's in Bi₂Se₃ by over half.", "Where the asymmetry is near 1, the signs and Vzz's axis say little.", "The remaining notes are on the crystal's structure and ground state.", "The gap in r²SCAN is typically 20 to 30% too narrow, by our tests."], "values": {"sites": {"Sn1": {"isomer_shift_mm_per_s": 0.06, "quadrupole_splitting_mm_per_s": -0.43, "Vzz_1e21_V_per_m2": 4.9, "asymmetry": 0.66, "Vzz_axis": "towards a neighbouring O"}, "Sn2": {"isomer_shift_mm_per_s": -0.02, "quadrupole_splitting_mm_per_s": -0.45, "Vzz_1e21_V_per_m2": 4.98, "asymmetry": 0.81, "Vzz_axis": "at 81° to its shortest bond (to O)"}}, "mean_isomer_shift_mm_per_s": 0.02}, "structure": {"cell": {"a": 5.537, "b": 5.867, "c": 11.365, "alpha": 88, "beta": 79.7, "gamma": 75.77}, "sites": [["Na", "2i", -0.009, 0.8244, 0.6504], ["Na", "2i", 0.2617, 0.4203, 0.062], ["Sn", "1a", 0, 0, 0], ["Sn", "1f", 0.5, 0, 0.5], ["Ge", "2i", 0.1783, 0.2837, 0.7497], ["Ge", "2i", 0.3261, 0.5604, 0.3748], ["O", "2i", 0.1322, 0.5582, 0.2662], ["O", "2i", 0.1644, 0.0637, 0.1406], ["O", "2i", 0.1576, 0.2526, 0.903], ["O", "2i", 0.2467, 0.8323, 0.4466], ["O", "2i", 0.2802, 0.3219, 0.4627], ["O", "2i", 0.2945, 0.0249, 0.6687], ["O", "2i", 0.3135, 0.7388, 0.938], ["O", "2i", 0.3595, 0.496, 0.7079], ["H", "2i", 0.3414, 0.982, 0.1256], ["H", "2i", 0.3131, 0.7011, 0.8557]], "relaxed_in": "r²SCAN", "starting_structure": "a calculated one from the Materials Project"}, "ground_state": {"method": "r²SCAN", "program": "dft", "energy_above_hull_meV_per_atom": 0, "magnetic_order": "none"}, "notes_on_the_results": {"notes": ["By Löwdin's projections, Sn1's valence shell holds 0.81 s and 1.44 p electrons, of which the p orbital along the axis of Vzz holds 0.49 electrons, and the two across it 0.47 each on average; Sn2's valence shell holds 0.79 s and 1.44 p electrons, of which the p orbital along the axis of Vzz holds 0.48 electrons, and the two across it 0.48 each on average. These counts move charge from anions to cations, so they compare only between sites with like neighbours, and to about 0.03 electron. In our tests an imbalance of under 0.2 electron followed the gradient poorly. In a few test crystals an s electron was worth about +3.6 mm/s of shift, and a p electron −0.4."]}, "run_times": {"this_property": ["r²SCAN single point with electric field gradients (30 atoms, 120 k-points): 16 s on 16 vCPUs (AMD EPYC).", "r²SCAN single point (30 atoms, 120 k-points): 29 s on 16 vCPUs (AMD EPYC).", "Together these used 12 vCPU-minutes."]}}